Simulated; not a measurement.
{"formula": "La2Si2O7", "space_group": "P1", "property": "point defect", "of": {"defect": "Si vacancy", "site": ["Si", "1a", 0.5766, 0.4371, 0.3561]}, "method": {"name": "r²SCAN supercell at one k-point, searched from several starting structures in PBEsol, corrected for its size, and set against HSE06's band edges", "program": "VASP 6.6.1, with our DFT code for the band edges and the permittivity, and pydefect 0.10.1 for the correction"}, "notes": ["Each charge's spin was chosen at a k-point that splits degenerate levels, and in PBEsol unless another came close there, so a higher one may be the true one. Only the nearest neighbours are listed, so longer bonds may be left out.", "The remaining notes are on the crystal's structure and ground state.", "The gap in r²SCAN is typically 20 to 30% too narrow, by our tests."], "caution": "Some of these results are doubtful; see the notes after them.", "values": {"stable_charges": null, "transition_levels": null, "formation_energy_with_fermi_level_at_valence_band_top_eV": null, "formation_energy_with_fermi_level_in_mid_gap_eV": null}, "structure": {"cell": {"a": 6.768, "b": 6.952, "c": 6.988, "alpha": 63.68, "beta": 88.03, "gamma": 88.82}, "sites": [["La", "1a", 0, 0, 0], ["La", "1a", 0.0624, 0.5271, 0.481], ["La", "1a", 0.3081, 0.003, 0.4921], ["La", "1a", 0.5745, 0.4412, 0.8538], ["Si", "1a", 0.1111, 0.4818, 0.9661], ["Si", "1a", 0.4614, 0.8725, 0.0539], ["Si", "1a", 0.5766, 0.4371, 0.3561], ["Si", "1a", 0.8082, 0.0183, 0.497], ["O", "1a", 0.0267, 0.6077, 0.0987], ["O", "1a", 0.2397, 0.6227, 0.7421], ["O", "1a", 0.2565, 0.2794, 0.0967], ["O", "1a", 0.3138, 0.9631, 0.857], ["O", "1a", 0.3205, 0.8202, 0.2652], ["O", "1a", 0.3667, 0.3552, 0.4779], ["O", "1a", 0.5556, 0.6257, 0.107], ["O", "1a", 0.6385, 0.0407, 0.01], ["O", "1a", 0.6437, 0.8488, 0.6441], ["O", "1a", 0.6755, 0.2317, 0.3233], ["O", "1a", 0.7085, 0.5079, 0.4982], ["O", "1a", 0.9316, 0.3906, 0.874], ["O", "1a", 0.9541, 0.9165, 0.3747], ["O", "1a", 0.9636, 0.1155, 0.6073]], "relaxed_in": "r²SCAN", "starting_structure": "a guess, made by putting other elements into another crystal's structure, and relaxing or resizing it with learned potentials"}, "ground_state": {"method": "r²SCAN", "program": "our DFT code", "energy_above_hull_meV_per_atom": 18, "magnetic_order": "none"}, "notes_on_the_results": {"notes": ["Charges from +2 to −4 were calculated, in a supercell of 66 atoms whose images lie 9.6 Å apart. There, at one mean-value k-point, away from Γ, VASP relaxed 63 defect structures with PBEsol, and then, with r²SCAN, the best at each charge that the defect held. A relaxation stops, often at its first step in the second functional, once it is predicted to gain under 4 meV more in the first or 8 meV in the second, and that gain is counted. One that runs out of steps may have up to 50 meV left. The size correction (after Kumagai and Oba) uses a static permittivity of 11.5 to 14.9 by axis. Of three sites it is on the one that is lowest at a charge of −4, by 0.32 and 0.92 eV in PBEsol. Its other charges were started only there, and on another site its levels may differ. Of the four sites that Si has, only three were calculated.", "The band edges are HSE06's, by our DFT code, 6.2 eV apart. Aligned by the mean electrostatic potential, HSE06's valence-band top lies 0.78 eV below r²SCAN's, and its conduction-band bottom 0.36 eV above r²SCAN's, whose gap is 5.02 eV with the supercell's settings. Unless it is said below, a deep level stays put while those edges move, so its depth changes by that edge's shift.", "The defect's levels aren't settled, since at a charge of +2 the whole cell rearranged. Started from the same rearrangement, the perfect supercell gains nothing that matters in PBEsol, so the rearrangement is the defect's own, and reaches too far for this cell.", "The study goes on without counting those runs of the defect, so none of the numbers below is settled. As the Fermi level rises through the gap, the defect's charge goes from +2 to +1, then 0, then −1, then −4. (+2/+1) lies 0.46 eV above the valence-band top and 5.70 eV below the conduction-band bottom. (+1/0) lies 0.79 eV above the valence-band top and 5.37 eV below the conduction-band bottom. (0/−1) lies 1.55 eV above the valence-band top and 4.61 eV below the conduction-band bottom. (−1/−4) lies 3.08 eV above the valence-band top and 3.08 eV below the conduction-band bottom. It takes more than one electron at once (negative U), and there the charge −2 lies 0.02 eV higher and −3 lies 0.29 eV higher.", "At a charge of −4, its 4 nearest O (at first 1.59 to 1.67 Å away) move by 0.1 to 0.6 Å outwards. At a charge of −1, with one unpaired electron and 94% of the atoms' spin on two O, one O atom nearby moves 1.0 Å, and then has 1 O at 1.34 Å, while 2 other O atoms move 0.6 Å. At a charge of 0, with two unpaired electrons and 82% of the atoms' spin on two O, one O atom nearby moves 1.1 Å, and then has 1 O at 1.25 Å, while 2 other O atoms move 0.5 to 0.6 Å. At a charge of +1, with one unpaired electron and 70% of the atoms' spin on two O, one O atom nearby moves 1.3 Å, into the empty site, and then has 2 O at 1.37 to 1.50 Å. At a charge of +2, one O atom nearby moves 1.4 Å, into the empty site, and then has 2 O at 1.31 to 1.50 Å, while one other O atom moves 0.8 Å.", "Formation energy, not settled: 2.83 eV with the Fermi level in mid-gap (3.11 eV at the valence-band top and −9.48 eV at the conduction-band bottom), under the conditions of growth that favour the defect most, with a chemical potential, counted from the element at 0 K, of −7.16 eV for Si, in equilibrium with O₂ gas at 1000 K and 1 bar and solid La₂SiO₅ from the Materials Project. Under the conditions that favour it least, it costs 7.16 eV more. Where the energy is below zero, the defect would form until it had moved the Fermi level.", "At a charge of −2 the defect can capture a hole from the valence-band top, which frees 3.10 eV. Its luminescence isn't settled, since its levels aren't, so these numbers are only for information. The atoms then move, by 15.1 amu^½ Å in mass-weighted distance, and give 1.68 eV to phonons, so the emission peaks at 1.43 eV. Of that relaxation, 0.44 eV is the correction for the cell's size, mostly for the ions' polarisation beyond it. The motion and its forces are only those within the cell. By the forces that set off that motion, the phonons' mean energy is 47 meV, and so the Huang–Rhys factor is 36. That makes the band 0.66 eV wide at half its height in the cold, and 0.78 eV at 300 K. The two states' parabolas cross 0.30 eV up, which is the classical barrier to capture without light. Any error in HSE06's gap passes into these energies. This capture is at the level (−1/−2), 3.10 eV above the valence-band top and 3.06 eV below the conduction-band bottom. That isn't among the levels above, since the state at a charge of −2 misses being stable by 0.02 eV where it comes nearest. In that state, one O atom nearby moves 1.0 Å, and then has 1 O at 1.48 Å.", "At a charge of +2, 0 and −1 at least one starting structure didn't settle, or rearranged the whole cell, and is left out. At a charge of −2 or above, the vacancy's holes can bond the anions around it in many ways. So further starting structures brought those anions together, or moved one towards the empty site. The most promising new structures, if any, were also relaxed in r²SCAN, and count where it finds them clearly lower. A still lower one isn't ruled out. Much of the conduction-band bottom lies on La, whose 4f levels r²SCAN misplaces, so the defect's levels are less sure than usual.", "These further numbers aren't settled. Another state at a charge of +2 isn't counted, since the whole cell rearranged. If it is counted, then by r²SCAN's own states, at +2, +1, 0, −1, −2, −3 and −4, (+2/0) lies 1.02 eV above the valence-band top.", "The remaining notes are on the crystal's structure and ground state.", "The crystal lies 18 meV per atom above another structure of this formula, in space group P4_1."], "on_the_method": {"known_error": "This sort of defect wasn't checked systematically, but donors' levels deeper than 0.1 eV were 0.4 eV from measured ones on average, and anion vacancies' 0.6 eV; formation energies were 0.5 eV off for Schottky and Frenkel pairs, nearly all in halides, and a like calculation of neutral oxygen vacancies was 0.8 eV off."}}, "run_times": {"this_property": ["Our DFT code, r²SCAN single point (22 atoms, 36 k-points): 34 s on 4 vCPUs (Intel Xeon).", "Our DFT code, HSE06 single point with band energies (22 atoms, 3×3×3 k-mesh, bands at 2 k-points): 97 s on 16 vCPUs (AMD EPYC).", "Our DFT code, r²SCAN single point with band energies (22 atoms, 72 k-points, bands at 4 k-points): 18 s on 16 vCPUs (Intel Xeon).", "Our DFT code, r²SCAN DFPT Γ-point phonons, permittivity and Born charges with their ground state (22 atoms, 36 k-points, further k-points of its own for the field's response): 75 s on 16 vCPUs (AMD EPYC).", "pydefect, finite-size charge corrections, 55 runs: 1 to 3 s each on 4 vCPUs, summing to 2.2 min.", "Its runs, timed or not, include those on the perfect crystal, and any on an element, but not those behind its hull of competing phases."]}}